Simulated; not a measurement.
{"formula": "ZrTi2Sb", "space_group": "Cmcm", "property": "Mössbauer parameters", "of": {"nucleus": "121Sb"}, "method": {"name": "r²SCAN", "program": "dft", "known_error": "In our tests its isomer shifts missed 16 measured ones by 0.5 mm/s on average, and its quadrupole couplings missed 83 measured ones of various elements, three of them Sb's, by 10% in the median."}, "notes": ["The parameters are for atoms at rest. Velocities are for the γ ray of 37.13 keV. The coupling is eQVzz, for the ground level's tabulated quadrupole moment Q of −543 mb (Stone, IAEA, INDC(NDS)-0833, 2021).", "The hyperfine field rests on the calculated magnetic order, leaves out its orbital and dipolar parts, and isn't given as a value. At Sb in Pd₂MnSb it was 15% too large (Phys. Rev. C 13, OSTI 7362589).", "The isomer shift is against InSb, from the density at the nucleus by a straight line that is fitted to the measured shifts of 16 sites. In our tests that line put InSb itself at +0.47 mm/s, and not at zero. How well it ranks similar crystals hasn't been tested.", "Spin–orbit coupling is left out, which can move the gradients at and beside Sb. In our tests it moved some heavy elements' by next to nothing, and Bi's in Bi₂Se₃ by over half.", "The gradients are those of the magnetic state, whose order, uneven filling of the orbitals or slight distortion can give a site a gradient or an asymmetry that the structure's symmetry forbids.", "The remaining notes are on the crystal's structure and ground state.", "r²SCAN can give a metal moments that are too large, or that the real one lacks, and can choose the wrong order."], "structure": {"cell": {"a": 3.961, "b": 20.368, "c": 3.966}, "sites": [["Zr", "4c", 0, 0.1987, 0.25], ["Ti", "4c", 0, 0.5535, 0.25], ["Ti", "4c", 0, 0.9469, 0.25], ["Sb", "4c", 0, 0.344, 0.25]], "relaxed_in": "r²SCAN", "starting_structure": "a calculated one from the Alexandria database"}, "values": {"sites": {"Sb": {"isomer_shift_mm_per_s": 2.35, "quadrupole_coupling_mm_per_s": -0.64, "Vzz_1e21_V_per_m2": 1.45, "asymmetry": 0.03, "Vzz_axis": "along b (towards a neighbouring Zr)", "contact_hyperfine_field_T": null}}}, "ground_state": {"method": "r²SCAN", "program": "dft", "energy_above_hull_meV_per_atom": 0, "magnetic_order": "antiferromagnetic"}, "notes_on_the_results": {"notes": ["At Sb the calculation gives a contact hyperfine field of size 7.2 T.", "By Löwdin's projections, Sb's valence shell holds 1.49 s and 3.86 p electrons, of which the p orbital along the axis of Vzz holds 1.30 electrons, and the two across it 1.28 each on average. These counts move charge from anions to cations, so they compare only between sites with like neighbours, and to about 0.03 electron. In our tests an imbalance of under 0.2 electron followed the gradient poorly. In a few test crystals an s electron was worth about −19 mm/s of shift, and a p electron +1."]}, "run_times": {"this_property": ["r²SCAN single point with electric field gradients, 2 runs (8 atoms, spin-polarised): 1.7 min (1,404 k-points) and 3.0 min (2,520 k-points) on 16 vCPUs (AMD EPYC).", "r²SCAN single point (8 atoms, 560 k-points, spin-polarised): 62 s on 16 vCPUs (AMD EPYC).", "Together these used 92 vCPU-minutes."]}}